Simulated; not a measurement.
{"title": "C(CH₃)₃* → H* + CH₂C(CH₃)₂(g), at the two atoms of one dimer (Si–C(CH₃)₃ and Si–H) on Si(001)-2×1", "sort": "β-hydride elimination", "process": "epitaxy on Si from the vapour, or its doping, pretreatment or contamination", "equation": "C(CH₃)₃* → H* + CH₂C(CH₃)₂(g)", "surface": "Si(001)-2×1: rows of dimers, eight to a cell. It is clean but for the reacting site. The site is the two atoms of one dimer (Si and Si), of which the first bears C(CH₃)₃ and the second H. In the equation, * marks a group on the surface.", "series": [{"series": "β-hydride elimination, as the reaction changes (crystal: Si; face: (001)-2×1; cover of the other sites: none; site: the two atoms of one dimer; other atom's group: H)", "what_changes": "the reaction", "here": "C(CH₃)₃* → H* + CH₂C(CH₃)₂(g), at the two atoms of one dimer (Si–C(CH₃)₃ and Si–H)"}, {"series": "β-hydride elimination, as the crystal changes (reaction: C(CH₃)₃* → H* + CH₂C(CH₃)₂(g); face: (001)-2×1; cover of the other sites: none; site: the two atoms of one dimer; other atom's group: H)", "what_changes": "the crystal", "here": "Si, at the two atoms of one dimer (Si–C(CH₃)₃ and Si–H)"}, {"series": "β-hydride elimination, as the cover of the other sites changes (reaction: C(CH₃)₃* → H* + CH₂C(CH₃)₂(g); crystal: Si; face: (001)-2×1; other atom's group: H; at the two atoms of one dimer (Si–C(CH₃)₃ and Si–H))", "what_changes": "the cover of the other sites", "here": "none"}, {"series": "β-hydride elimination, as the top layers change (reaction: C(CH₃)₃* → H* + CH₂C(CH₃)₂(g); crystal: Si; face: (001)-2×1; cover of the other sites: none; site: the two atoms of one dimer; other atom's group: H)", "what_changes": "the top layers", "here": "the crystal's own, at the two atoms of one dimer (Si–C(CH₃)₃ and Si–H)"}], "method": {"slab": "The slab has 7 atomic layers, and was built at the bulk's r²SCAN+rVV10 lattice constants. Its lowest two layers are held, as is the underside's ending of H. The top's reconstruction and cover were chosen, and weren't tested against others. For this record DFT relaxed all but the 64 held atoms of the slab's 158 (Si₁₁₂C₄H₄₂), in a periodic cell of 15.37 by 15.37 Å at 90° (2.36 nm²) that is 25 Å high.", "dft": "Plane-wave PAW DFT in our DFT code, with a cutoff of 510 eV (around which the plane waves fade out), the single k-point (0.25, 0.25), Gaussian smearing of 0.02 eV and a dipole correction. Each gas is one molecule in a box, at the same cutoff. Structures were converged on r²SCAN+rVV10's own forces, to 0.03 eV/Å unless a doubt says otherwise, by our optimiser, in which a learned potential only chooses the next point. Each energy is then a single point with a search for lower electronic states, magnetic ones included. The values in HSE06-D3(BJ), rev-vdW-DF2 and RPBE are such single points on r²SCAN+rVV10's structures, and not those methods' own minima or saddles. RPBE has no dispersion term, so can put a state that dispersion binds, as it does a large adsorbed molecule, far too high.", "search": "Paths were searched with the potential PET-MAD (PET-MAD-S 1.6, learned from r²SCAN without spin), with D3(BJ) added. From 12 choices of reacting atoms it relaxed 100 poses with the bonds half made, tried to climb from 16 of them to saddles, and drove the bonds from 10 other starts, and found 8 paths, repeats included. The choices were of these sorts: the group's β H atom goes to the Si atom that bore the alkyl; the group's β H atom goes to a surface Si atom that is two bonds from its site; the group's β H atom goes to a surface Si atom that is three or more bonds from its site. 2 of the lowest paths were then tried in DFT. The record gives one that runs downhill from the gas if there is one, and otherwise the lowest, preferring those without side reactions. Each saddle has a negative curvature in DFT, and was followed down on both sides. A lower path, or another reaction altogether, may exist.", "zero_point_terms": "They are harmonic, from the vibrations of 14 atoms at and around the reacting bonds, with all the others held. Each is for r²SCAN+rVV10's own states, and needn't suit a method whose value is between others. None is given for a value whose free molecule isn't wholly among those atoms.", "warnings": "The optimiser's points go through the program's interface for dynamics, which can warn of a trajectory's energy whenever the search jumps to an unrelated structure. A real change of electronic state at a given structure shows against its single point, and is then listed as a doubt."}, "known_errors": ["Too few measurements were found to check this sort of step. Against 2 barriers to ethylene's leaving from ethyl groups on Si(001), with and without Ge, with zero-point terms added and the lowest of our mechanisms for each, r²SCAN+rVV10 was off by 0.06 eV on average (3% of their mean size), and too high in 1. On the same structures the error was 0.17 eV (9%) in HSE06-D3(BJ), 0.16 eV (8%) in rev-vdW-DF2, 0.59 eV (31%) in RPBE. Both references rest on desorption peaks with an assumed prefactor, and are uncertain by about 15%.", "In 94 random steps of this kind, a second search with two to four times the tries found a path more than 0.1 eV lower, or one with no barrier, in 6, where barriers averaged 1.0 eV. Six slower ones hadn't ended, and neither search can find a mechanism that wasn't among its routes.", "On our structures, mostly of non-metals, VASP's single points repeated 133 of r²SCAN+rVV10's barriers to 0.008 eV on average (1% of their mean size), and 159 reaction energies to 0.012 eV (1%). A finer k-mesh moved such values by under 0.01 eV on average (under 1%), and by 0.17 eV at most.", "Energies are electronic ones, extrapolated to no smearing, with no zero-point, thermal or entropy terms and no spin–orbit coupling. They hold for this slab and coverage, and the slab's size wasn't varied for this case."], "doubts": ["Some of these results are doubtful; see the notes after them."], "reacting_bonds": {"site_and_mechanism": "the group's β H atom goes to a surface Si atom that is two bonds from its site", "bonds_to_form": ["H153–Si7"], "bonds_to_break": ["C151–H153"], "bonds_free_to_break_or_stay": ["Si11–C151", "Si11–C146"]}, "outcome": "One saddle was found on the path.", "values": [{"quantity": "barrier", "definition": "The energy of the saddle less that of the surface before the step.", "eV": {"r²SCAN+rVV10": 1.91, "HSE06-D3(BJ)": 2.11, "rev-vdW-DF2": 1.8, "RPBE": 1.89}, "agreement": "The slab's 3 methods with dispersion span 0.31 eV, or 16% of r²SCAN+rVV10's value.", "zero_point_term_to_add_eV": {"r²SCAN+rVV10": -0.18}}, {"quantity": "reverse barrier", "definition": "The energy of the saddle less that of the path's end.", "eV": {"r²SCAN+rVV10": 1.15, "HSE06-D3(BJ)": 1.2, "rev-vdW-DF2": 1.03, "RPBE": 1.11}, "agreement": "The slab's 3 methods with dispersion span 0.17 eV, or 15% of r²SCAN+rVV10's value.", "zero_point_term_to_add_eV": {"r²SCAN+rVV10": -0.09}}, {"quantity": "largest rise", "definition": "Each method's own largest rise from one state to a later one, between the reactants and the products, among the states that it calculated. In r²SCAN+rVV10 it's from the surface before the step to the saddle.", "eV": {"r²SCAN+rVV10": 1.91, "HSE06-D3(BJ)": 2.11, "rev-vdW-DF2": 1.85, "RPBE": 1.89}, "agreement": "The slab's 3 methods with dispersion span 0.26 eV, or 14% of r²SCAN+rVV10's value.", "zero_point_term_to_add_eV": {"r²SCAN+rVV10": -0.18}}, {"quantity": "reaction energy", "definition": "The energy of the products apart less that of the surface before the step. It's negative where the step releases energy. The surface after was relaxed from this path's end, and may not be in its lowest form.", "eV": {"r²SCAN+rVV10": 1.72, "HSE06-D3(BJ)": 1.91, "rev-vdW-DF2": 1.85, "RPBE": 0.99}, "agreement": "The slab's 3 methods with dispersion agree on the sign, and span 0.19 eV, or 11% of r²SCAN+rVV10's value. RPBE, without dispersion, has the same sign as r²SCAN+rVV10."}, {"quantity": "reaction energy to the lowest product found", "definition": "The same equation's energy, to the lowest product of a separate search over sites and conformers, which a learned potential proposed and DFT relaxed. No path to that product was calculated. This case's series take this value. Its route or site, before it relaxed: the group's β H atom goes to the Si atom that bore the alkyl. In it Si11 is bonded to H157, Si27, Si23 and Si12; H157 is bonded to Si11.", "eV": {"r²SCAN+rVV10": 1.57, "HSE06-D3(BJ)": 1.69, "rev-vdW-DF2": 1.48, "RPBE": 0.66}, "agreement": "The slab's 3 methods with dispersion agree on the sign, and span 0.21 eV, or 13% of r²SCAN+rVV10's value. RPBE, without dispersion, has the same sign as r²SCAN+rVV10."}, {"quantity": "reaction energy before anything leaves", "definition": "The energy of the path's end less that of the surface before the step.", "eV": {"r²SCAN+rVV10": 0.76, "HSE06-D3(BJ)": 0.9, "rev-vdW-DF2": 0.78, "RPBE": 0.78}, "agreement": "The slab's 3 methods with dispersion agree on the sign, and span 0.14 eV, or 18% of r²SCAN+rVV10's value. RPBE, without dispersion, has the same sign as r²SCAN+rVV10.", "zero_point_term_to_add_eV": {"r²SCAN+rVV10": -0.09}}, {"quantity": "desorption energy of what leaves", "definition": "The energy of the products apart less that of the path's end. It includes the surface's relaxation afterwards, and no barrier to it was searched for.", "eV": {"r²SCAN+rVV10": 0.96, "HSE06-D3(BJ)": 1.01, "rev-vdW-DF2": 1.07, "RPBE": 0.21}, "agreement": "The slab's 3 methods with dispersion agree on the sign, and span 0.11 eV, or 11% of r²SCAN+rVV10's value. RPBE, without dispersion, has the same sign as r²SCAN+rVV10."}], "rate_constants": {"about": "log₁₀ of rates in s⁻¹ over one saddle at one site, by harmonic transition-state theory. Each takes its method's energies, and r²SCAN+rVV10's quantum vibrations of the atoms that the zero-point terms cover, with those under 50 cm⁻¹ raised to that. The spread is that of the methods with dispersion. It isn't the whole error, since tunnelling, other paths, anharmonic motion and the other atoms' entropy are left out. None is given where a barrier is too low for the theory, or from a molecule that the method binds by under 3kT. They haven't been checked against measurements, and aren't rates of growth or etching.", "tables": [{"of": "From the surface before the step over the saddle.", "rates": [{"celsius": 400, "log10_per_second": {"r²SCAN+rVV10": 0.0, "HSE06-D3(BJ)": -1.4, "rev-vdW-DF2": 0.8, "RPBE": 0.2}, "spread_in_decades": 2.2}, {"celsius": 600, "log10_per_second": {"r²SCAN+rVV10": 3.1, "HSE06-D3(BJ)": 2.0, "rev-vdW-DF2": 3.7, "RPBE": 3.2}, "spread_in_decades": 1.7}, {"celsius": 800, "log10_per_second": {"r²SCAN+rVV10": 5.0, "HSE06-D3(BJ)": 4.1, "rev-vdW-DF2": 5.6, "RPBE": 5.1}, "spread_in_decades": 1.5}, {"celsius": 1000, "log10_per_second": {"r²SCAN+rVV10": 6.4, "HSE06-D3(BJ)": 5.6, "rev-vdW-DF2": 6.8, "RPBE": 6.5}, "spread_in_decades": 1.2}]}, {"of": "Backwards from the path's end over the saddle. The molecule can desorb instead, so this doesn't rank gases by how readily they react.", "rates": [{"celsius": 400, "log10_per_second": {"r²SCAN+rVV10": 5.2, "HSE06-D3(BJ)": 4.7, "rev-vdW-DF2": 6.1, "RPBE": 5.4}, "spread_in_decades": 1.4}, {"celsius": 600, "log10_per_second": {"r²SCAN+rVV10": 7.1, "HSE06-D3(BJ)": 6.7, "rev-vdW-DF2": 7.8, "RPBE": null}, "spread_in_decades": 1.1}, {"celsius": 800, "log10_per_second": {"r²SCAN+rVV10": 8.3, "HSE06-D3(BJ)": 8.0, "rev-vdW-DF2": 8.8, "RPBE": null}, "spread_in_decades": 0.8}, {"celsius": 1000, "log10_per_second": {"r²SCAN+rVV10": 9.1, "HSE06-D3(BJ)": 8.9, "rev-vdW-DF2": 9.6, "RPBE": null}, "spread_in_decades": 0.7}]}]}, "notes": ["HSE06-D3(BJ)'s values are less sure, since the program warned of the surface before the step, the saddle, the path's end and the surface after the step (dispersion reference change)."], "states": {"about": "All of these are r²SCAN+rVV10's, unless a key names another method. An atom's number is its place in the cell, and a bonded neighbour is any atom within about 1.3 times the sum of the covalent radii, which at a saddle can be a mere contact. Energies count from the surface before the step, with any arriving gas far away. An imaginary wavenumber is from DFT's curvature along a direction that the optimiser's model gave, so its size is a lower limit. Stiff vibrations are the harmonic ones above 1300 cm⁻¹, of the atoms around the reacting bonds alone. Bader's charges are left out where their basins were doubtful, and on a slab with covalent bonds between like atoms, where their signs can mislead. Löwdin's are on another scale, and are too positive by the electrons that their orbitals miss, as their mean shows. Atoms' moments are Hirshfeld's. A slab's gap and edges are those of the whole thin slab at its k-points, surface states and underside included, so they aren't the material's own. Those points omit Γ, so they can overstate even the slab's gap, and serve only to compare states. Where a molecule has no bound empty level, its LUMO is a state of its box. The dipole is the whole cell's, and is positive where its positive end is on top.", "in_order": [{"state": "the surface before the step", "is": "a minimum", "energy_eV": 0.0, "lengths_Å": {"H153–Si7": 3.18, "C151–H153": 1.09, "Si11–C151": 2.82, "Si11–C146": 1.92}, "stiff_vibrations_per_cm": [1395, 1479, 1486, 2993, 3057, 3082], "bonded_neighbours_Å": {"Si7": "Si8 2.32, Si19 2.33, Si23 2.33", "Si11": "C146 1.92, Si23 2.37, Si27 2.37, Si12 2.41", "C146": "C151 1.53, C155 1.53, C147 1.53, Si11 1.92", "C151": "H154 1.09, H153 1.09, H152 1.10, C146 1.53", "H153": "C151 1.09"}, "loewdin_charges_e": {"Si7": 0.23, "Si11": 0.34, "C146": -0.11, "C151": -0.45, "H153": 0.18, "mean of all atoms": 0.04}, "gap_eV": {"r²SCAN+rVV10": 0.65, "HSE06-D3(BJ)": 1.03}, "band_edges_from_the_vacuum_eV": {"r²SCAN+rVV10": {"highest_filled": -5.17, "lowest_empty": -4.52}, "HSE06-D3(BJ)": {"highest_filled": -5.34, "lowest_empty": -4.31}}, "dipole_e_Å": -0.05}, {"state": "the path's start", "is": "a minimum", "energy_eV": 0.0, "lengths_Å": {"H153–Si7": 3.19, "C151–H153": 1.09, "Si11–C151": 2.82, "Si11–C146": 1.92}}, {"state": "the saddle", "is": "a saddle", "energy_eV": 1.91, "lengths_Å": {"H153–Si7": 1.56, "C151–H153": 1.96, "Si11–C151": 2.91, "Si11–C146": 2.13}, "angles_deg": {"C151–H153–Si7": 146}, "imaginary_wavenumber_per_cm": 552, "stiff_vibrations_per_cm": [1301, 1491, 1768, 3125, 3229], "bonded_neighbours_Å": {"Si7": "H153 1.56, Si23 2.34, Si19 2.38, Si8 2.42", "Si11": "C146 2.13, Si23 2.32, Si27 2.38, Si12 2.41", "C146": "C151 1.41, C147 1.53, C155 1.54, Si11 2.13", "C151": "H152 1.08, H154 1.08, C146 1.41", "H153": "Si7 1.56"}, "loewdin_charges_e": {"Si7": 0.16, "Si11": 0.29, "C146": -0.05, "C151": -0.17, "H153": -0.05, "mean of all atoms": 0.04}, "gap_eV": {"r²SCAN+rVV10": 0.34, "HSE06-D3(BJ)": 0.64}, "dipole_e_Å": 0.29}, {"state": "the path's end", "is": "a minimum", "energy_eV": 0.76, "lengths_Å": {"H153–Si7": 1.5, "C151–H153": 3.35, "Si11–C151": 2.11, "Si11–C146": 2.63}, "stiff_vibrations_per_cm": [1357, 1393, 1521, 2116, 3087, 3178], "bonded_neighbours_Å": {"Si7": "H153 1.50, Si23 2.36, Si19 2.37, Si8 2.44", "Si11": "C151 2.11, Si27 2.35, Si23 2.36, Si12 2.40", "C146": "C151 1.39, C155 1.48, C147 1.48", "C151": "H152 1.09, H154 1.09, C146 1.39, Si11 2.11", "H153": "Si7 1.50"}, "loewdin_charges_e": {"Si7": 0.14, "Si11": 0.3, "C146": 0.24, "C151": -0.4, "H153": -0.07, "mean of all atoms": 0.04}, "gap_eV": {"r²SCAN+rVV10": 0.42, "HSE06-D3(BJ)": 0.77}, "dipole_e_Å": 0.44}, {"state": "the surface after the step", "is": "a minimum", "lengths_Å": {"H153–Si7": 1.49}, "stiff_vibrations_per_cm": [2165], "bonded_neighbours_Å": {"Si7": "H153 1.49, Si23 2.36, Si19 2.36, Si8 2.40", "Si11": "Si27 2.34, Si23 2.35, Si12 2.40", "H153": "Si7 1.49"}, "loewdin_charges_e": {"Si7": 0.17, "Si11": 0.04, "H153": -0.04, "mean of all atoms": 0.04}, "moments_muB": {"cell": 0.0, "Si8": 0.59, "Si11": -0.59}, "gap_eV": {"r²SCAN+rVV10": 0.65, "HSE06-D3(BJ)": 1.02}, "band_edges_from_the_vacuum_eV": {"r²SCAN+rVV10": {"highest_filled": -5.29, "lowest_empty": -4.64}, "HSE06-D3(BJ)": {"highest_filled": -5.45, "lowest_empty": -4.43}}, "dipole_e_Å": -0.22}, {"state": "the leaving gas", "is": "a molecule of C₄H₈", "stiff_vibrations_per_cm": [1327, 1447, 1693, 3127, 3209], "bonded_neighbours_Å": {"C146": "C151 1.33, C155 1.50, C147 1.50", "C151": "H154 1.08, H152 1.08, C146 1.33"}, "loewdin_charges_e": {"C146": 0.1, "C151": -0.36, "mean of all atoms": 0.04}, "homo_lumo_gap_eV": {"r²SCAN+rVV10": 5.79, "HSE06-D3(BJ)": 6.18}}]}, "structures": {"about": "Positions in Å of the reacting groups and the atoms that hold them, with the vacuum along +z. The slab is periodic in its plane, so two bonded atoms may be printed a cell apart. The minima and saddles are r²SCAN+rVV10's.", "the path's start": "Si7 8.72 3.82 14.53; Si8 10.93 3.86 15.23; Si11 8.45 7.69 15.04; Si12 10.86 7.69 14.98; Si19 7.79 1.81 13.82; Si23 7.80 5.81 13.75; Si27 7.80 9.56 13.75; C146 7.69 7.69 16.80; C147 6.16 7.73 16.69; H148 5.71 7.73 17.69; H149 5.81 8.63 16.17; H150 5.77 6.86 16.15; C151 8.11 6.41 17.54; H152 7.71 6.42 18.55; H153 7.73 5.52 17.04; H154 9.20 6.33 17.61; C155 8.18 8.92 17.56; H156 7.75 8.93 18.57; H157 9.27 8.93 17.66; H158 7.88 9.85 17.07", "the saddle": "Si7 8.60 3.93 14.88; Si8 10.98 3.91 15.29; Si11 8.47 7.55 14.88; Si12 10.89 7.63 14.95; Si19 7.81 1.91 13.89; Si23 7.83 5.73 13.59; Si27 7.78 9.55 13.79; C146 7.56 7.43 16.80; C147 6.12 7.88 16.57; H148 5.58 7.89 17.52; H149 6.08 8.89 16.15; H150 5.60 7.20 15.89; C151 7.69 6.11 17.29; H152 6.82 5.48 17.39; H153 7.96 4.52 16.18; H154 8.60 5.79 17.79; C155 8.41 8.47 17.56; H156 7.92 8.69 18.51; H157 9.42 8.11 17.76; H158 8.49 9.41 17.00", "the path's end": "Si7 8.51 3.84 15.01; Si8 10.93 3.89 15.33; Si11 8.50 7.64 14.83; Si12 10.90 7.68 14.94; Si19 7.83 1.90 13.83; Si23 7.81 5.68 13.71; Si27 7.79 9.59 13.72; C146 7.61 8.57 17.13; C147 6.37 9.37 16.95; H148 5.90 9.48 17.93; H149 6.59 10.38 16.60; H150 5.66 8.89 16.28; C151 7.67 7.24 16.73; H152 6.74 6.74 16.48; H153 7.80 3.92 16.33; H154 8.45 6.60 17.14; C155 8.76 9.24 17.77; H156 8.43 9.71 18.70; H157 9.59 8.57 17.97; H158 9.13 10.07 17.15"}, "notes_on_the_results": {"doubts": ["A further relaxation, which began with an unpaired electron on each lone dangling bond, lowered the surface after the step by 0.36 eV in r²SCAN+rVV10, and the values use that form. The way to it wasn't calculated, and any other state with two such bonds may be too high by about as much.", "The program warned of the lowest product in HSE06-D3(BJ) (dispersion reference change)."]}, "run_times": ["relaxations with the learned potential PET-MAD and D3(BJ) (158 atoms): 67 s on 8 vCPUs (AMD EPYC).", "r²SCAN+rVV10 relaxation in our DFT code, with the learned potential PET-MAD choosing the steps, 14 runs (146 to 158 atoms): 105 to 439 s each on 16 vCPUs (AMD EPYC, Intel Xeon).", "r²SCAN+rVV10 single point in our DFT code, with a search for lower electronic states, 16 runs (146 to 158 atoms): 137 to 471 s each on 16 vCPUs (AMD EPYC, Intel Xeon).", "search for the step's paths with the learned potential PET-MAD and D3(BJ) (158 atoms): 4,697 s on 16 vCPUs (AMD EPYC).", "r²SCAN+rVV10 search for saddles and their ends in our DFT code, with the learned potential PET-MAD choosing the steps (158 atoms): 1,144 s on 16 vCPUs (AMD EPYC).", "search for the lowest product with the learned potential PET-MAD and D3(BJ) (158 atoms): 299 s on 16 vCPUs (Intel Xeon).", "r²SCAN+rVV10 relaxation of a molecule in our DFT code, with the learned potential PET-MAD choosing the steps (12 atoms): 32 s on 8 vCPUs (AMD EPYC).", "r²SCAN+rVV10 single point of a molecule in our DFT code, with a search for lower electronic states (12 atoms): 46 s on 8 vCPUs (AMD EPYC).", "rev-vdW-DF2 single point in our DFT code, with a search for lower electronic states, 2 runs (146 to 158 atoms): 107 to 115 s each on 16 vCPUs (AMD EPYC, Intel Xeon).", "RPBE single point in our DFT code, with a search for lower electronic states, 2 runs (146 to 158 atoms): 70 to 98 s each on 16 vCPUs (AMD EPYC, Intel Xeon).", "HSE06-D3(BJ) single point in our DFT code, with a search for lower electronic states (146 atoms): 24 s on one H100.", "rev-vdW-DF2 single point of a molecule in our DFT code, with a search for lower electronic states (12 atoms): 26 s on 8 vCPUs (AMD EPYC).", "RPBE single point of a molecule in our DFT code, with a search for lower electronic states (12 atoms): 15 s on 8 vCPUs (AMD EPYC).", "HSE06-D3(BJ) single point of a molecule in our DFT code, with a search for lower electronic states (12 atoms): 32 s on 8 vCPUs (AMD EPYC).", "HSE06-D3(BJ) single point in our DFT code, with a search for lower electronic states (158 atoms): 24 s on one H200.", "rev-vdW-DF2 single points on 3 structures in our DFT code, with a search for lower electronic states (158 atoms): 390 s on 16 vCPUs (AMD EPYC).", "RPBE single points on 3 structures in our DFT code, with a search for lower electronic states (158 atoms): 221 s on 16 vCPUs (AMD EPYC).", "HSE06-D3(BJ) single points on 3 structures in our DFT code, with a search for lower electronic states (158 atoms): 3,518 s on 16 vCPUs (Intel Xeon).", "r²SCAN+rVV10 force constants by finite differences in our DFT code, 4 runs (146 to 158 atoms): 1,291 to 5,282 s each on 16 vCPUs (AMD EPYC, Intel Xeon).", "r²SCAN+rVV10 force constants by finite differences in our DFT code (12 atoms): 126 s on 8 vCPUs (AMD EPYC)."]}